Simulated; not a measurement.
{"title": "A matched pair for the selective deposition of Ru: Ru(EtCp)₂, with no inhibitor, on oxidised Co and on SiOCH", "precursor": "Ru(EtCp)₂ [bis(ethylcyclopentadienyl)ruthenium]", "co-reactant": "H₂ [hydrogen]", "series": ["Selective deposition: Ru(EtCp)₂ [bis(ethylcyclopentadienyl)ruthenium], with no inhibitor, on two surfaces. The first is each member in turn, and the second is methylated amorphous SiO₂ (a model of SiOCH), with 2.8 Si–CH₃ and 1.4 OH per nm²"], "method": "Plane-wave PAW DFT, on periodic slabs. Learned potentials quenched any glass and proposed the poses and paths, and r²SCAN+rVV10 refined the lowest, so it gives the structures, bond lengths and charges. The other functionals' energies are single points on those structures, with hybrids only where the slab has a gap. A lower pose or path may exist, and only a few sorts of first reaction were searched.", "known_errors": "Such calculations failed our test of whether they predict a measured selectivity. A kinetic rule, which we fixed beforehand, turned their energies into a call of growth on one surface, on the other, or with no selectivity. It was right for 22 of 50 published cases (44%), where always saying “no selectivity” is right for 25. Of the 25 selective cases it got 6 and had 3 backwards, and it called 9 of the other 25 selective. Where all the functionals agreed it was right for 19 of 38. On 24 further cases it got 11, as does that same guess. This tests the slabs, the energies and that rule together, and says nothing of any one energy's accuracy. The simpler comparisons of rates that are given here weren't tested themselves, and neither they nor the methods' agreement should be read as a forecast of whether or where a film grows. Each surface is one small, ideal patch, which is taken to stay as it is. A rate is that of the most reactive site that was found, however scarce, so a face with few such sites can seem as reactive as one with many. Steps, grain boundaries, dirt, later reactions, the precursor's decomposition in the gas and the growth of nuclei are left out, so a ratio of first steps' rates isn't a film's selectivity. This method's transition states missed our check against measurements: r²SCAN+rVV10 put 18 of 19, mostly of small molecules on silicon and metals, lower against the gas than experiments do, and was off by 0.38 eV on average (76% of their mean size, or 3.7 decades in a rate at 250 °C), and rev-vdW-DF2 by 0.30 eV (59%). A second check judged r²SCAN+rVV10's mean errors by pass marks that we fixed beforehand. Its measurements are mostly of small molecules, and its desorptions mostly of weakly bound ones, near 200 K. The 55 free-energy barriers to desorption from metals were 22% off, mostly too high, which passes, but is no better than guessing one value for all (rev-vdW-DF2 was 30% off, mostly too low, and misses). Without Au and Ag r²SCAN+rVV10's error is 32%, which would miss. The 31 on bare oxides and graphite were 18% off, which passes (rev-vdW-DF2 was 29% off, and misses). The 20 prefactors of desorption were 1.5 decades off, mostly too high, which only just passes, but is no better than guessing one value for all. The 16 free-energy barriers to a first reaction on metals were 26% off, mostly too low, which misses (rev-vdW-DF2 was 26% off, mostly too low, and misses). The 14 free-energy barriers to a layer's decomposition on metals were 51% off, mostly too high, which misses, and is no better than guessing one value for all (rev-vdW-DF2 was 50% off, and misses). The worst was four times too high, in a perfect layer that left its fragments no free site, and 3 more layers gave no value. The 10 chances that a precursor reacts at a collision were 4.2 decades off, too high in 8, which misses, and is no better than guessing one value for all (rev-vdW-DF2 was 4.0 decades off, too high in 8, and misses). About half of those references are our estimates from the dose that saturates a face, whereas the calculation is for its best site. The 12 chances that H₂ or CH₄ reacts at a collision with a metal were 1.6 decades off, too high in 12, which passes (rev-vdW-DF2 was 1.0 decades off, too high in 10, and passes). The 43 full layers' densities were 27% off, which misses. On metals the outcome was right for 42 of 43 molecules that react on heating, and 18 of 27 that leave whole, which misses. Another 5 of its slowest cases hadn't ended. No rate was checked for a precursor of Mo, Ru or Hf, on a native oxide, or for any precursor on a layer. On the cobalt oxide, rev-vdW-DF2 and optB88-vdW nearly close the slab's gap (to 0.1 and 0.2 eV, against 0.9 in r²SCAN+rVV10 and 2.6 in HSE06-D3(BJ)), so their values there deserve less trust. For two layers' loss by heat they put the products 0.4 to 1.1 eV (18 to 36%) below r²SCAN+rVV10's, where HSE06-D3(BJ) put them 0.3 eV above. The SiOCH slab may not be in its lowest form. ", "definitions": "Energies are electronic ones, in eV, with no zero-point term. A binding energy, a top and a reaction energy count from the surface and the molecule apart, and are negative where they lie lower. A reaction's top is its highest saddle, or what stands in for one, and its products may lie higher still. Its barrier is that top above the whole molecule's bound state, as it's given. No barrier was searched between that state and the gas or a path's start, so the desorption barrier is taken as the binding's size. A reaction's values are those of the site where its path was followed, and its product may lie lower at another. A table of the fastest reaction's rates takes each method's own fastest at each temperature. A star marks what is bound to the surface, and ·H a molecule or ligand that has taken up a hydrogen.", "rates": {"about": "Rates are by transition-state theory, from each named method's energies on r²SCAN+rVV10's structures, with a value for each temperature. The spread is the range of the methods' logarithms. rev-vdW-DF2 and optB88-vdW are close kin, so their agreement shows little. Gases are ideal, with their translation, rigid rotation, symmetry number and spin. Calculated vibrations are r²SCAN+rVV10's harmonic ones, of the whole molecule and of the surface's light atoms that it engages. A small imaginary one counts as real, and any under 50 cm⁻¹ is raised to that. Estimated vibrations come from a rule of ours, which turns a gas's rigid motions into soft vibrations and is fitted to calculated ones, so their prefactors are only typical ones. On 919 calculated states, most of them outside that fit, it misses the free energy's thermal part by 12% on average (about 13-fold in a rate at 280 °C), and by far more with bulky ligands, so it's shifted to match a like calculated state where there is one. Every site is taken to cover 0.2 nm², to match the calculated one, to ignore its neighbours and to trap each molecule that strikes it while it's empty. Desorption follows from that by detailed balance. “At once” marks a constant over kT/h, about 10¹³ s⁻¹, where this theory fails and no spread is given. A reaction's rate is how fast an unreacted site is converted for good, if that were its only reaction. A product can fall back until its by-product leaves, or until a further step uses it up, which is assumed to take a second. Only the time that a site spends unreacted is counted, so a rate can exceed that step's. The rate includes the wait for a molecule, so it can't exceed the collisions, and methods that all reach that limit may still differ on the barrier. Tunnelling, other conformers and a weakly bound molecule's free gliding are left out, so the spread isn't the whole error. These are single steps on an ideal face, and not rates of growth.", "celsius": [150, 250, 350], "pressures_Pa": {"precursor": 10, "co-reactant": 100}}, "surfaces": {"oxidised Co": {"is": "wurtzite CoO(0001) with 5.7 bridging OH per nm² (a model of cobalt's native oxide)", "note": "A real native oxide is disordered, has the metal beneath it, and is closer to Co(OH)₂ and rock-salt CoO, whose Co has six bonds. Wurtzite stands in for those because a rock-salt slab had several orbital states within about 0.1 eV, between which repeated runs differed. No Hubbard U is applied to Co.", "slab's_band_edges_from_the_vacuum_eV": {"r²SCAN+rVV10": {"highest_filled": -4.19, "lowest_empty": -3.25}, "HSE06-D3(BJ)": {"highest_filled": -5.26, "lowest_empty": -2.65}}}, "SiOCH": {"is": "methylated amorphous SiO₂ (a model of SiOCH), with 2.8 Si–CH₃ and 1.4 OH per nm²", "note": "This is one patch of 1.5 nm² of one glass, whose sites differ from each other and from other patches'. It has strained small rings, and hollows about 5 Å deep. Its methyls are all on top, where a real low-k film also has them inside, and often pores.", "slab's_band_edges_from_the_vacuum_eV": {"r²SCAN+rVV10": {"highest_filled": -7.73, "lowest_empty": -1.43}, "HSE06-D3(BJ)": {"highest_filled": -8.57, "lowest_empty": -1.24}}}}, "precursor_on_the_clean_surfaces": {"SiOCH": {"cell": "1.45 nm², 109 atoms before the gas, 1×1 k-points and 540 eV", "whole_molecule": {"held_by": "no bond or hydrogen bond, going by distances", "shortest_distances_Å": {"its C to the face's H": 2.1}, "bader_charge_of_the_bound_molecule_e": 0.03, "binding_energy_eV": {"r²SCAN+rVV10": -0.84, "rev-vdW-DF2": -0.77, "optB88-vdW": -1.1, "HSE06-D3(BJ)": -0.97, "ωB97M-V": -0.9, "spread": "0.33 eV (39%)"}, "vibrations": "calculated", "desorption": {"log10_prefactor_per_second_at_250_C": 17.3, "log10_rate_constant_per_second": {"r²SCAN+rVV10": [8.6, 10.3, 11.4], "rev-vdW-DF2": [9.3, 10.9, 11.9], "optB88-vdW": [5.5, 7.8, 9.3], "HSE06-D3(BJ)": [7.0, 9.0, 10.3], "ωB97M-V": [7.8, 9.6, 10.8], "spread": [3.8, 3.1, 2.6]}}}, "fastest_reaction_by_r²SCAN+rVV10_at_250_C": {"equation": "O–H* + Ru(EtCp)₂ → O–Ru(EtCp)* + EtCpH", "doubts": ["Some of these results are doubtful; see the notes after them."], "sort": "exchange of its EtCp with the face's O–H", "lengths_at_its_top_Å": {"O–H, parting": 1.24, "H–C, forming": 1.35, "Ru–O, forming": 2.17}, "barrier_eV": {"r²SCAN+rVV10": 2.02, "rev-vdW-DF2": 1.98, "optB88-vdW": 1.91, "HSE06-D3(BJ)": 2.21, "ωB97M-V": 2.35, "spread": "0.44 eV (22%)"}, "top_eV": {"r²SCAN+rVV10": 1.18, "rev-vdW-DF2": 1.2, "optB88-vdW": 0.81, "HSE06-D3(BJ)": 1.24, "ωB97M-V": 1.44, "spread": "0.63 eV (53%)"}, "reaction_energy_with_the_by_product_in_the_gas_eV": {"r²SCAN+rVV10": 1.98, "rev-vdW-DF2": 1.89, "optB88-vdW": 1.57, "HSE06-D3(BJ)": 1.96, "ωB97M-V": 2.02, "spread": "0.45 eV (23%)"}, "desorption_barrier_of_the_by_product_eV": {"r²SCAN+rVV10": 1.73, "rev-vdW-DF2": 1.62, "optB88-vdW": 1.71, "HSE06-D3(BJ)": 1.57, "ωB97M-V": 1.57, "spread": "0.16 eV (9%)"}, "vibrations": "calculated", "log10_prefactor_per_second_at_250_C": 12.2, "notes_on_the_results": {"doubts": ["A stretch of its way has no located saddle, and a higher one may lie there."]}}}}, "co_reactant_on_the_clean_surface": {"oxidised Co": {"cell": "1.40 nm², 120 atoms before the gas, 1×1 k-points and 540 eV", "whole_molecule": {"held_by": "no bond or hydrogen bond, going by distances", "shortest_distances_Å": {"its H to the face's Co": 2.86}, "bader_charge_of_the_bound_molecule_e": -0.01, "binding_energy_eV": {"r²SCAN+rVV10": -0.11, "rev-vdW-DF2": -0.05, "optB88-vdW": -0.08, "HSE06-D3(BJ)": -0.12, "spread": "0.07 eV (64%)"}, "vibrations": "calculated", "desorption": {"log10_rate_constant_per_second": {"r²SCAN+rVV10": [12.8, 12.9, 12.9], "rev-vdW-DF2": ["at once", "at once", "at once"], "optB88-vdW": ["at once", "at once", 13.1], "HSE06-D3(BJ)": [12.7, 12.8, 12.8]}}}, "fastest_reaction_by_r²SCAN+rVV10_at_250_C": {"equation": "OH* + H₂ → H* + H₂O (one of its paths)", "doubts": ["Some of these results are doubtful; see the notes after them."], "sort": "condensation of its H–H with the face's O–H group", "lengths_at_its_top_Å": {"H–H, parting": 0.81, "H–O, forming": 1.74, "Co–H, forming": 1.81}, "barrier_eV": {"r²SCAN+rVV10": 0.41, "rev-vdW-DF2": 0.33, "optB88-vdW": 0.36, "HSE06-D3(BJ)": 0.44, "spread": "0.11 eV (27%)"}, "top_eV": {"r²SCAN+rVV10": 0.3, "rev-vdW-DF2": 0.28, "optB88-vdW": 0.28, "HSE06-D3(BJ)": 0.32, "spread": "0.04 eV (13%)"}, "reaction_energy_with_the_by_product_in_the_gas_eV": {"r²SCAN+rVV10": 0.99, "rev-vdW-DF2": 0.51, "optB88-vdW": 0.64, "HSE06-D3(BJ)": 0.97, "spread": "0.48 eV (48%)"}, "desorption_barrier_of_the_by_product_eV": {"r²SCAN+rVV10": 1.15, "rev-vdW-DF2": 0.73, "optB88-vdW": 0.81, "HSE06-D3(BJ)": 1.19, "spread": "0.46 eV (40%)"}, "vibrations": "calculated and estimated", "notes_on_the_results": {"doubts": ["Its top has no imaginary vibration among the atoms that were moved, so it's very flat, or needs more of the face to move."]}}, "log10_rate_of_the_fastest_reaction_per_site_per_second": {"r²SCAN+rVV10": [-5.0, -2.7, -1.1], "rev-vdW-DF2": [-0.1, 0.9], "optB88-vdW": [-0.9, 0.5, 1.3], "HSE06-D3(BJ)": [-4.8, -2.5, -1.0]}, "other_reactions": [{"equation": "H₂ → H* + H*", "r²SCAN+rVV10": {"top_eV": 0.29, "reaction_energy_eV": -0.16}, "notes_on_the_results": {"doubts": ["At 250 °C its product mostly falls back."]}}, {"equation": "OH* + H₂ → H* + H₂O (one of its paths)", "doubts": ["Some of these results are doubtful; see the notes after them."], "r²SCAN+rVV10": {"top_eV": 0.2, "reaction_energy_with_the_by_product_in_the_gas_eV": 1.33, "the_same_with_the_product_settled_to_a_lower_form_which_the_rates_do_not_use_eV": 0.99}, "notes_on_the_results": {"doubts": ["Its rate has the by-product leave before the product takes its settled form. If the two go together, the reaction may last more readily than its rate says, by up to 3.2 decades in r²SCAN+rVV10 at 250 °C."]}}]}}, "co_reactant_on_what_the_precursor_leaves_at_250_C": {"oxidised Co": {"the_fragment": "It's the product of Ru(EtCp)₂ → C₁₄H₁₇Ru* + H*, by C–H scission, and then H₂O leaves to the gas, taking the face's OH with it. The fragment is taken as given. By r²SCAN+rVV10 at 250 °C and 10 Pa it forms at 10^-2.1 s⁻¹ for each site. That first reaction has doubts of its own. An atom that is called the face's may be the fragment's.", "cell": "1.40 nm², 150 atoms before the gas, 1×1 k-points and 540 eV", "whole_molecule": {"held_by": "no bond or hydrogen bond, going by distances", "shortest_distances_Å": {"its H to the face's H": 2.41}, "bader_charge_of_the_bound_molecule_e": -0.01, "binding_energy_eV": {"r²SCAN+rVV10": -0.11, "rev-vdW-DF2": -0.1, "optB88-vdW": -0.13, "HSE06-D3(BJ)": -0.12, "spread": "0.03 eV (27%)"}, "vibrations": "calculated", "desorption": {"log10_prefactor_per_second_at_250_C": 12.7, "log10_rate_constant_per_second": {"r²SCAN+rVV10": [12.5, 12.5, 12.5], "rev-vdW-DF2": [12.6, 12.6, 12.6], "optB88-vdW": [12.2, 12.3, 12.4], "HSE06-D3(BJ)": [12.3, 12.4, 12.4], "spread": [0.4, 0.3, 0.2]}}}, "fastest_reaction_by_r²SCAN+rVV10_at_250_C": {"equation": "Ru(EtCp)(C₇H₈)* + H₂ → RuH(C₇H₈)* + EtCpH", "doubts": ["Some of these results are doubtful; see the notes after them."], "sort": "transfer of its hydrogen to the fragment's EtCp", "lengths_at_its_top_Å": {"H–H, parting": 1.98, "H–C, forming": 2.76, "Ru–H, forming": 2.21}, "reaction_energy_with_the_by_product_in_the_gas_eV": {"r²SCAN+rVV10": 2.32, "rev-vdW-DF2": 1.77, "optB88-vdW": 1.94, "HSE06-D3(BJ)": 2.6, "spread": "0.83 eV (36%)"}, "the_same_with_the_product_settled_to_a_lower_form_which_the_rates_do_not_use_eV": {"r²SCAN+rVV10": 1.58, "rev-vdW-DF2": 1.02, "optB88-vdW": 1.21, "HSE06-D3(BJ)": 1.89, "spread": "0.87 eV (55%)"}, "desorption_barrier_of_the_by_product_eV": {"r²SCAN+rVV10": 1.09, "rev-vdW-DF2": 0.77, "optB88-vdW": 0.96, "HSE06-D3(BJ)": 1.18, "spread": "0.41 eV (38%)"}, "vibrations": "calculated", "log10_prefactor_per_second_at_250_C": 10.3, "notes_on_the_results": {"doubts": ["Another proposed path, which might be lower, came to nothing in DFT.", "A stretch of its way has no located saddle, and a higher one may lie there.", "The total spin changes on its way, and that crossing wasn't calculated.", "Its rate has the by-product leave before the product takes its settled form. If the two go together, the reaction may last more readily than its rate says, by up to 2.1 decades in r²SCAN+rVV10 at 250 °C.", "A path with a saddle 1.22 eV lower was passed over, for its poorer product or its other stages."]}}}, "SiOCH": {"the_fragment": "It's the product of O–H* + Ru(EtCp)₂ → O–Ru(EtCp)* + EtCpH. The fragment is taken as given. By r²SCAN+rVV10 at 250 °C and 10 Pa it forms at 10^-14.5 s⁻¹ for each site. That first reaction has doubts of its own. An atom that is called the face's may be the fragment's.", "cell": "1.45 nm², 125 atoms before the gas, 1×1 k-points and 540 eV", "whole_molecule": {"held_by": "2 bonds between its H and the face's Ru", "shortest_distances_Å": {"its H to the face's Ru": 1.72}, "its_most_stretched_bond": "H–H, by 15%", "bader_charge_of_the_bound_molecule_e": -0.03, "binding_energy_eV": {"r²SCAN+rVV10": -0.53, "rev-vdW-DF2": -0.43, "optB88-vdW": -0.41, "HSE06-D3(BJ)": -0.53, "ωB97M-V": -0.49, "spread": "0.12 eV (23%)"}, "vibrations": "calculated", "desorption": {"log10_prefactor_per_second_at_250_C": 15.3, "log10_rate_constant_per_second": {"r²SCAN+rVV10": [10.1, 11.1, 11.8], "rev-vdW-DF2": [11.3, 12.1, 12.6], "optB88-vdW": [11.5, 12.2, 12.7], "HSE06-D3(BJ)": [10.1, 11.1, 11.8], "ωB97M-V": [10.6, 11.5, 12.1], "spread": [1.4, 1.1, 0.9]}}}, "fastest_reaction_by_r²SCAN+rVV10_at_250_C": {"equation": "Ru(EtCp)* + H₂ → RuH* + EtCpH", "doubts": ["Some of these results are doubtful; see the notes after them."], "sort": "transfer of its hydrogen to the fragment's EtCp", "lengths_at_its_top_Å": {"H–H, parting": 2.02, "Ru–H, forming": 1.54}, "reaction_energy_with_the_by_product_in_the_gas_eV": {"r²SCAN+rVV10": 3.14, "rev-vdW-DF2": 3.48, "optB88-vdW": 3.49, "HSE06-D3(BJ)": 3.05, "ωB97M-V": 3.08, "spread": "0.44 eV (14%)"}, "the_same_with_the_product_settled_to_a_lower_form_which_the_rates_do_not_use_eV": {"r²SCAN+rVV10": 3.03, "rev-vdW-DF2": 3.35, "optB88-vdW": 3.36, "HSE06-D3(BJ)": 2.93, "ωB97M-V": 2.91, "spread": "0.45 eV (15%)"}, "desorption_barrier_of_the_by_product_eV": {"r²SCAN+rVV10": 3.23, "rev-vdW-DF2": 3.51, "optB88-vdW": 3.51, "HSE06-D3(BJ)": 3.06, "ωB97M-V": 2.91, "spread": "0.60 eV (19%)"}, "vibrations": "calculated", "log10_prefactor_per_second_at_250_C": 13.3, "notes_on_the_results": {"doubts": ["By r²SCAN+rVV10 at 250 °C its product mostly falls back, so its rate rests on the assumed further step, and would be higher if that is quicker.", "Another proposed path, which might be lower, came to nothing in DFT.", "The total spin changes on its way, and that crossing wasn't calculated."]}}, "other_reactions": [{"equation": "Ru(EtCp)* + H₂ → RuH(EtCp)* + H*, with that H on an atom that held the fragment", "doubts": ["Some of these results are doubtful; see the notes after them."], "r²SCAN+rVV10": {"reaction_energy_eV": 0.22}, "notes_on_the_results": {"doubts": ["At 250 °C its product mostly falls back.", "Its reaction energy is that of a lower form of the product, to which no way was calculated."]}}]}}, "comparison": {"about": "These are calculated steps on ideal slabs, and no forecast of whether or where a film grows, even where the methods agree. A rule that we built on such steps called 22 of 50 published cases of selective deposition rightly (44%), where always saying “no selectivity” gets 25. What follows comes from the same states as the rates above. The precursor's uptake is how often an empty site gains it for at least a second. Where the bound molecule stays that long, every collision is assumed to count, less any that a calculated saddle before that state turns back. Otherwise it's the collisions times the chance of its likeliest reaction that leaves its central atom there. It has a range where a product can fall back or carry that atom off, or where the whole molecule, if it ignored its neighbours, would fill most sites but leaves within a second, as the further step that uses that state up takes a second or no time. Where r²SCAN+rVV10 has a by-product leave within that second, its calculated exit is the further step, and gives no range.", "log10_of_the_precursor's_uptake_on_oxidised Co_over_that_on_SiOCH": {"r²SCAN+rVV10": ["11.7 to 15.6", 12.4, 9.8], "rev-vdW-DF2": ["13.1 to 16.1", 12.7], "optB88-vdW": ["9.9 to 13.6", 10.9, 8.9], "HSE06-D3(BJ)": ["12.6 to 15.9", 12.1, 9.5]}, "at_250_C": "By r²SCAN+rVV10, on oxidised Co the precursor is taken up by reacting (Ru(EtCp)₂ → C₁₄H₁₇Ru* + H*, by C–H scission, and then H₂O leaves to the gas, taking the face's OH with it (one of its paths)), at about 10^-2 s⁻¹. On oxidised Co part of that reaction's way has no calculated top, so the rate may be too high. On SiOCH the precursor is taken up by reacting (O–H* + Ru(EtCp)₂ → O–Ru(EtCp)* + EtCpH), at under 10^-10 s⁻¹. On SiOCH part of that reaction's way has no calculated top, so the rate may be too high. Its calculated uptake is at least tenfold faster on oxidised Co by all 4 methods."}, "run_times": {"about": "Measured hours of all the calculations that this pair draws on, most of which other records share. A card is a GPU.", "programs": ["dft", "dft", "PET-MAD-S 1.6.0", "PET-OMat-S 1.0.0", "dft-python", "simple-dftd3 1.7"], "r²SCAN+rVV10": {"core_hours": 1991.9, "card_hours": 5.05}, "rev-vdW-DF2": {"core_hours": 69.0}, "optB88-vdW": {"core_hours": 75.06}, "HSE06-D3(BJ)": {"core_hours": 184.36, "card_hours": 0.67}, "ωB97M-V": {"core_hours": 32.08, "card_hours": 0.28}, "searches, and other runs": {"core_hours": 407.74, "card_hours": 0.31}}}